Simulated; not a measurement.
{"formula": "MgGaTe3", "space_group": "P2_1/m", "property": "optical response and colour of a metal", "method": {"name": "r²SCAN+rVV10", "program": "dft", "known_error": "In our tests on 21 metals, its reflectance near 633 nm missed the measured one by 4 percentage points in the median, but by 19 to 28 in copper, TiN and AuAl₂, and in an earlier test by 38 in VN."}, "notes": ["The spectrum is that of independent particles, without local fields or spin–orbit coupling. The free electrons' damping isn't calculated, but taken as 0.1 eV. The transitions between bands are smeared by 0.1 eV, and their lifetimes, which would smooth peaks and dips, are left out.", "The lowest plasmon is taken as the first energy at which ε₁ rises through zero with an ε₂ under 2, or under 5 if that zero is sharp. The strongest peak of energy loss can lie far higher. Over 8 eV ε₁ often grazes zero, so the plasmon can be many eV wide, and another zero could have counted. Its energy hasn't been tested against measurement."], "caution": "Some of these results are doubtful; see the notes after them.", "values": {"unscreened_plasma_energy_of_free_electrons_eV": 3.93, "least_unscreened_plasma_energy_over_polarisations_eV": 0.37, "polarisation_of_plasmon_and_onset": "in the direction in which the crystal conducts best", "lowest_plasmon_eV": 15.26, "interband_onset_eV": null, "reflectance_percent": {"450 nm": 26, "550 nm": 32, "633 nm": 41, "650 nm": 42}, "permittivity_at_633_nm": {"ε1": 4.2, "ε2": 1.4}, "dip_in_reflectance": {"wavelength_nm": 440, "reflectance_percent": 25}, "interband_ε2": {"0.5 eV": 4.3, "0.75 eV": 0.92, "1 eV": 0.48, "1.25 eV": 0.64, "1.5 eV": 0.89, "2 eV": 1.2, "3 eV": 4.6, "5 eV": 12}, "colour_CIELAB": {"L*": 64, "a*": 5, "b*": 10, "C*": 12}, "sunlight_absorbed_by_an_opaque_piece_percent": 60, "daylight_through_a_10_nm_film_percent": 67, "width_of_hyperbolic_range_eV": 1.85, "absorption_of_a_small_sphere_in_water_um2_per_um3": {"400 to 700 nm": 17, "700 to 1350 nm": 1.8}, "mean_interband_ε2_from_800_to_2500_nm": 1.0}, "structure": {"cell": {"a": 6.73, "b": 4.335, "c": 10.981, "beta": 99.09}, "sites": [["Mg", "2e", 0.1511, 0.25, 0.0958], ["Ga", "2e", 0.4664, 0.25, 0.6155], ["Te", "2e", 0.0776, 0.25, 0.8336], ["Te", "2e", 0.5627, 0.25, 0.8529], ["Te", "2e", 0.7501, 0.25, 0.4701]], "relaxed_in": "r²SCAN+rVV10", "starting_structure": "a calculated one from the Alexandria database"}, "ground_state": {"method": "r²SCAN+rVV10", "program": "dft", "energy_above_hull_meV_per_atom": 106, "magnetic_order": "none"}, "notes_on_the_results": {"notes": ["A reflectance is a flat surface's at normal incidence, and the colour is that of its mirror reflection in daylight. They and ε are means over polarisations. The film is free-standing, and the sunlight is AM1.5G. The sphere is far smaller than the wavelength, and a value for a range is a mean over photon energy. The dip is the lowest clear local minimum from 390 to 750 nm, and its place is only rough.", "The crystal is so anisotropic that the film is calculated from the whole tensor of ε, and not from its mean. The film's value is the daylight that passes through flat grains which are much wider than the wavelength, averaged over all their orientations, for unpolarised light that falls face on. A single crystal 10 nm thick would pass 54 to 75%, depending on its orientation. A film whose grains are far smaller than its thickness would pass 68%, by Bruggeman's effective medium. We haven't tested either model of the grains against a measured film, and grains of a size between them can give a value outside both.", "The free electrons' plasma energy is 3.93 eV (6.5 along a, 1.9 along b and 0.4 perpendicular to the ab plane). The plasmon is given for light polarised in the direction in which the crystal conducts best. That polarisation's ε₁ first rises through zero at 2.52 eV, but with an ε₂ of 2.6 that is too damped to count as a plasmon. With such a loss a zero counts only if its width is under a fifth of its energy, and this one's width is 0.73 eV. The lowest zero that is sharp, or has little loss, is the plasmon at 15.26 eV.", "Up to 8 eV, the mean ε₂ of the transitions between bands has local peaks of 7.8 at 3.6 eV and 12 at 5.0 eV. For light polarised in the direction in which the crystal conducts best, the ε₂ of the transitions between bands is already over 1 at 0.3 eV, the lowest energy that is looked at, so no onset is given. But it falls under 1 higher up. Counting only energies below 5 eV, it stays there longest from 0.95 eV, and that stretch ends at 1.19 eV. A clear window, in which it stays under 1 just above the plasmon, is looked for only where the plasmon lies under 5 eV.", "At 633 nm, by axis, ε is −4.7 + 2.1i along a, 7.9 + 0.80i along b and 9.3 + 1.2i perpendicular to the ab plane. Depending on the polarisation, the reflectance runs from 23 to 73%, a contrast of 51 points by the unrounded values.", "Between 0.5 and 5 eV, a small sphere of it in water absorbs with its most prominent peak at 2.03 eV, where its cross-section for each volume is 33 μm² per μm³ and ε is −3.7 + 2.3i for the polarisation that absorbs most. The sphere's plasmon needs ε₁ near −3.5 and a small ε₂.", "From 0.3 eV, the lowest energy that is looked at, to 2.15 eV the crystal is hyperbolic: ε₁ is negative for one polarisation and positive for another, and in both larger in size than ε₂. The loss matters least at 1.06 eV, where ε is −35 + 4.3i along a and 8.4 + 0.19i perpendicular to the ab plane. Its upper end is set by the negative ε₁, and just beyond it ε is −2.5 + 2.6i along a.", "Local fields would change ε most for light polarised perpendicular to its layers. Its free electrons move almost only along one direction. Such a metal often opens a gap by a Peierls distortion, which needs a larger cell or less symmetry than the relaxation allows."]}, "run_times": {"this_property": ["r²SCAN+rVV10 single point with independent-particle optics (10 atoms, 192 k-points, 96-point k-mesh for the optics, 158 bands, k·p interpolation between the k-points): 40 s on 16 vCPUs (AMD EPYC)."]}}